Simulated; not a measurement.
{"formula": "AgInCr4S8", "space_group": "F-43m", "property": "refractive index and optical absorption", "method": {"name": "r²SCAN by independent particles, moved to HSE06's gap, without excitons, local fields, phonons or spin–orbit coupling", "program": "dft", "known_error": "We have no test on magnets, and in our tests on 54 other crystals with direct gaps over 1.2 eV, it missed the refractive index measured below the gap by 3% on average."}, "notes": ["In a magnet one shift for all transitions is crude, and those within an ion's own shell, which colour many such crystals, are missing.", "Spin–orbit coupling, which is left out, may change the gap and this spectrum.", "HSE06 can open a false gap in a magnetic chalcogenide, pnictide or intermetallic compound of V, Cr, Fe, Co or Ni that is really a metal, or make a real gap far too wide: in one of our tests three times the measured one.", "The onsets share the error of HSE06's gap. In our tests on 44 magnetic insulators of 3d metals, HSE06 missed the measured gap, mostly an edge of absorption, by 0.7 eV on average, and was usually too wide.", "The remaining notes are on the crystal's structure and ground state.", "r²SCAN can choose the wrong magnetic order, or give one to a crystal that really has none."], "caution": "Some of these results are doubtful; see the notes after them.", "structure": {"cell": {"a": 10.245}, "sites": [["Ag", "4a", 0, 0, 0], ["In", "4c", 0.25, 0.25, 0.25], ["Cr", "16e", 0.6291, 0.6291, 0.6291], ["S", "16e", 0.3891, 0.3891, 0.3891], ["S", "16e", 0.8606, 0.8606, 0.8606]], "relaxed_in": "r²SCAN", "starting_structure": "a calculated one from the Materials Project"}, "values": {"refractive_index_at_long_wavelengths": 2.89, "electronic_permittivity": 8.36, "refractive_index_at_589_nm": 3.46, "abbe_number": null, "onset_of_direct_absorption_at_1_per_μm_eV": 2.04, "onset_above_band_gap_eV": 0.75, "onset_of_direct_absorption_at_10_per_μm_eV": 2.34, "direct_absorption_at_589_nm_per_μm": 2.0, "efficiency_of_an_ideal_solar_cell_0.5_μm_thick_by_direct_absorption_percent": 21.7}, "ground_state": {"method": "r²SCAN", "program": "dft", "energy_above_hull_meV_per_atom": 0, "magnetic_order": "ferromagnetic"}, "notes_on_the_results": {"notes": ["Every transition is moved up by 0.59 eV, which makes the least direct gap 1.36 eV, as in HSE06. The band gap in HSE06 is 1.29 eV, and without a phonon or the flip of a spin nothing is absorbed between the two.", "The transition across r²SCAN's least direct gap, at Γ, is allowed: its Kane energy 2|p|²/m is 1.45 eV, as a mean over polarisations. That is summed over the 3 transitions within about 0.03 eV of the lowest.", "Direct absorption that is under 1 per μm, but can still matter in a thick piece, begins at the least direct gap of 1.36 eV.", "Up to 8 eV, the mean ε₂, smoothed, has peaks of 7.3 at 2.8 eV, 7.9 at 3.5 eV, 10 at 4.7 eV and 7.9 at 6.1 eV.", "Light of 589 nm lies above the direct gap, so the index there is the real part of a complex one, which we haven't tested and which can change fast with the wavelength. The index rises by 0.3141 from 656 to 486 nm, for an Abbe number of 7.8, which doesn't count, since the crystal absorbs at or near those wavelengths.", "Sunlight (AM1.5G) offers 36.0 mA/cm² above the band gap of 1.29 eV, of which a film 500 nm thick on a mirror, with no reflection at its front, absorbs 24.0 by direct transitions. With only the radiative loss of a perfect absorber with that gap, a film's efficiency would be 21.7%.", "The remaining notes are on the crystal's structure and ground state.", "The gap depends on the magnetic order: on the k-points of the final runs in r²SCAN, an order with opposed spins at +5.1 meV per Cr has a gap about 0.7 eV wider than the given order's.", "Without a U, the gap in r²SCAN of a compound with moments on an open d shell can be several times too narrow."]}, "run_times": {"this_property": ["HSE06 single point with band energies (14 atoms, 3×3×3 k-mesh, bands at 4 k-points, spin-polarised): 67 s on 16 vCPUs (AMD EPYC).", "r²SCAN single point with independent-particle optics, 2 runs (14 atoms, 6×6×6 k-mesh, spin-polarised): 77 s (1 k-point for the optics, 40 empty bands) and 8.1 min (73 empty bands) on 4 vCPUs (AMD EPYC).", "Together these used 55 vCPU-minutes."]}}